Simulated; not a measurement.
{"title": "On bare α-Al₂O₃(0001), one Al atom takes 3 Cl and then 1 en", "sort": "ligand addition", "process": "A model of a step in thermal atomic layer etching. Materials and reagents are varied systematically, so this pair needn't be a known or workable etch.", "surface": "bare α-Al₂O₃(0001). The reacting atom is one of the top Al atoms, chosen for its low coordination. It starts with 3 O as neighbours.", "notation": "Each energy is that of its equation's right side less the left, so it's negative where energy is released. What isn't in square brackets is a gas. en is ethylenediamine.", "series": [{"series": "On oxides, a metal atom takes 3 Cl and then 1 en", "what_changes": "the surface", "here": "bare α-Al₂O₃(0001)"}, {"series": "On bare α-Al₂O₃(0001), one Al atom takes 3 Cl and then 1 of a neutral base", "what_changes": "the ligand", "here": "en"}], "method": {"slab": "The slab was cut from the bulk crystal, with 4 Al–O₃–Al layers, of which the lowest is held. Its back is bare and relaxed. For this record DFT relaxed all but the 35 held atoms of the slab's 140 (Al₅₆O₈₄), in a periodic cell of 12.58 by 12.58 Å at 120° (1.37 nm²) that is 27.5 Å high.", "dft": "Plane-wave PAW DFT in our DFT code, with a cutoff of 570 eV (around which the plane waves fade out), the Γ point alone, Gaussian smearing of 0.02 eV and a dipole correction. Each gas is one molecule in a box, at the same cutoff. Structures were converged on r²SCAN+rVV10's own forces, to 0.03 eV/Å unless a doubt says otherwise, by our optimiser, in which a learned potential only chooses the next point. Each energy is then a single point with a search for lower electronic states, magnetic ones included. The values in HSE06-D3(BJ), rev-vdW-DF2, RPBE and ωB97M-V are such single points on r²SCAN+rVV10's structures, and not those methods' own minima or saddles. RPBE has no dispersion term, so can put a state that dispersion binds, as it does a large adsorbed molecule, far too high.", "search": "Each changed surface was searched with the potential PET-MAD-S 1.6, learned from r²SCAN without spin, with D3(BJ) added, in 480 to 912 relaxations from random starts, short hot dynamics, ligands placed anew, hops of anions and hops of protons. Only forms in which every ligand is whole and bonded to the reacting atom, and no other metal atom has moved by over 1.6 Å, were counted. Those counts include a deeper search, from new starts and with more moves of anions, for the surface with 3 Cl on its Al atom and 3 H on its O atoms, the surface with 3 Cl and 1 en on its Al atom and 3 H on its O atoms and the surface without its Al atom and with 3 H in its place. Some of its starts had the Cl and OH where other ligands' searches had put them. The vacancy was also searched without the limit on moves, which gained 0.1 eV at most. More starts were then made from these states' forms and their relatives' (with other ligands, or more or fewer, on this slab or a like one), and most were first relaxed and ranked with a second learned potential. Such a start led DFT to the given form of [the surface with 3 Cl and 1 en on its Al atom and 3 H on its O atoms]. This record's counts and times leave out that ranking, and the starts that weren't kept. Molecules' shapes and spins were searched with the learned potential OrbMol-v2. DFT relaxed the lowest one or few of each, and its own lowest is given. A lower form may exist.", "crystal": "The bulk crystal is Al₂O₃ in the space group R-3c, relaxed in r²SCAN+rVV10, with a 5×5×5 mesh of k-points."}, "known_errors": ["This sort of step hasn't been checked against measurements on surfaces.", "A search with twice the effort and another seed led DFT to a form of one of the changed surfaces over 0.1 eV lower in 11 of 46 repeated cases (by up to 1.33 eV). Those repeats were made without any deeper search. On halides, slabs with 1.5 to 2.1 times the atoms changed 12 cases' energies by 0.076 eV on average (2.1% of their mean size), and by at most 0.22. VASP, on the same structures and where it found the same total moments, changed 26 cases' energies by 0.035 eV on average (1.3% of their mean size), and by at most 0.18. A finer k-mesh changed 24 cases' energies by 0.007 eV on average (0.2% of their mean size), and by at most 0.08.", "With two or more ligands on the atom, one search alone can miss a far lower form. ", "Molecules and crystals passed our check of the changes between like cases, against measured or tabulated enthalpies, which include the vibrations that these energies lack. r²SCAN+rVV10's mean errors, with their shares of the enthalpies' mean size, were 0.17 eV (5%) for 19 sublimations of halides, 0.10 eV (9%) for 13 gaseous dimers and adducts, 0.31 eV (33%) for 9 gas reactions that each exchange two to four F for Cl (half of it from InF₃ alone) and 0.33 eV (35%) for 4 reactions that form gaseous acetylacetonates. In the first two groups its values mostly lie above the enthalpies. On r²SCAN+rVV10's structures the four shares were 4, 8, 50 and 52% in HSE06-D3(BJ); 11, 10, 39 and 46% in rev-vdW-DF2; 43, 42, 41 and 53% in RPBE; 4, 5, 35 and 24% in ωB97M-V.", "Energies are electronic ones, extrapolated to no smearing, with no zero-point, thermal or entropy terms and no spin–orbit coupling. They hold for this slab and coverage, and the slab's size wasn't varied for this case.", "These are differences between minima. No barrier was calculated, nor any decomposition of the ligands, and each gas is the one written molecule, though some would condense or form larger ones."], "values": [{"quantity": "energy to take up the last ligand", "definition": "[the surface with 3 Cl on its Al atom and 3 H on its O atoms] + en → [the surface with 3 Cl and 1 en on its Al atom and 3 H on its O atoms]", "eV": {"r²SCAN+rVV10": -0.46, "HSE06-D3(BJ)": -0.48, "rev-vdW-DF2": -0.36, "RPBE": 0.64, "ωB97M-V": -0.45}, "agreement": "The 4 methods with dispersion agree on the sign, and span 0.12 eV, or 26% of r²SCAN+rVV10's value. RPBE, without dispersion, has the opposite sign to r²SCAN+rVV10."}, {"quantity": "energy for the atom to leave with its ligands", "definition": "[the surface with 3 Cl and 1 en on its Al atom and 3 H on its O atoms] → [the surface without its Al atom and with 3 H in its place] + AlCl₃(en)", "eV": {"r²SCAN+rVV10": 4.03, "HSE06-D3(BJ)": 4.26, "rev-vdW-DF2": 3.72, "RPBE": 2.05, "ωB97M-V": 4.03}, "agreement": "The 4 methods with dispersion agree on the sign, and span 0.54 eV, or 13% of r²SCAN+rVV10's value. RPBE, without dispersion, has the same sign as r²SCAN+rVV10."}, {"quantity": "energy of the whole removal from this site", "definition": "[the starting surface] + 3 HCl + en → [the surface without its Al atom and with 3 H in its place] + AlCl₃(en)", "eV": {"r²SCAN+rVV10": -3.45, "HSE06-D3(BJ)": -3.25, "rev-vdW-DF2": -3.09, "RPBE": -2.63, "ωB97M-V": -3.28}, "agreement": "The 4 methods with dispersion agree on the sign, and span 0.36 eV, or 10% of r²SCAN+rVV10's value. RPBE, without dispersion, has the same sign as r²SCAN+rVV10."}, {"quantity": "energy of the whole removal from the bulk crystal", "definition": "[one Al atom's share of the bulk crystal] + 3 HCl + en → AlCl₃(en) + 1.5 H₂O", "eV": {"r²SCAN+rVV10": -0.53, "HSE06-D3(BJ)": -0.49, "rev-vdW-DF2": -0.53, "RPBE": -0.93, "ωB97M-V": -0.45}, "agreement": "The 4 methods with dispersion agree on the sign, and span 0.08 eV, or 15% of r²SCAN+rVV10's value. RPBE, without dispersion, has the same sign as r²SCAN+rVV10."}], "notes": ["With 3 Cl, the Al atom has moved 5.6 Å from its site.", "In the search for the surface with 3 Cl and 1 en on its Al atom and 3 H on its O atoms, the learned potential met a form 1.87 eV below the given one, in which a ligand was no longer bonded to the reacting atom, and which DFT didn't calculate. That form was passed over, so the state may be metastable.", "With 3 Cl and 1 en, the Al atom has moved 4.4 Å from its site, and is already partly removed."], "states": {"about": "All of these are r²SCAN+rVV10's, unless a key names another method. An atom's number is its place in the cell, and a bonded neighbour is any atom within about 1.3 times the sum of the covalent radii. A slab's gap and edges are those of the whole thin slab at its k-points, surface states and underside included, so they aren't the material's own. Where a molecule has no bound empty level, its LUMO is a state of its box. The dipole is the whole cell's, and is positive where its positive end is on top. Numbers differ from state to state. Positions are those of the reacting atom, its ligands and their bonded neighbours, or of the atoms around a vacancy, with the vacuum along +z.", "each": [{"state": "the starting surface", "formula": "Al₅₆O₈₄", "bonded_neighbours_Å": {"Al139": "O130 1.69, O126 1.69, O118 1.69"}, "bonds_that_tie_it_to_the_surface_Å": {"Al139": [1.69, 1.69, 1.69]}, "bader_charges_e": {"Al139": 2.55}, "gap_eV": {"r²SCAN+rVV10": 5.37, "HSE06-D3(BJ)": 6.18}, "band_edges_from_the_vacuum_eV": {"r²SCAN+rVV10": {"highest_filled": -6.65, "lowest_empty": -1.28}, "HSE06-D3(BJ)": {"highest_filled": -7.37, "lowest_empty": -1.19}}, "dipole_e_Å": 0.01}, {"state": "the surface with 3 Cl on its Al atom and 3 H on its O atoms", "formula": "Al₅₆H₃O₈₄Cl₃", "other_starts_relaxed_by_dft_lie_higher_by_eV": [0.71, 1.08], "bonded_neighbours_Å": {"Al139": "O129 1.87, O115 1.88, O122 1.88, Cl144 2.38, Cl143 2.39, Cl146 2.40", "H141": "O130 0.97", "H142": "O118 0.96", "H145": "O126 0.96"}, "bonds_that_tie_it_to_the_surface_Å": {"Al139": [1.87, 1.88, 1.88]}, "ligands'_bonds_to_metal_atoms_Å": ["Cl: Cl143–Al138 2.25, Cl143–Al139 2.39", "Cl: Cl144–Al136 2.25, Cl144–Al139 2.38", "Cl: Cl146–Al135 2.25, Cl146–Al139 2.40"], "rise_from_its_starting_place_Å": 1.1, "bader_charges_e": {"Al139": 2.55, "Cl143": -0.84, "Cl144": -0.84, "Cl146": -0.84, "sum over the ligands": -2.52}, "gap_eV": {"r²SCAN+rVV10": 5.41, "HSE06-D3(BJ)": 6.24}, "dipole_e_Å": -0.27}, {"state": "the surface with 3 Cl and 1 en on its Al atom and 3 H on its O atoms", "formula": "Al₅₆C₂H₁₁N₂O₈₄Cl₃", "other_starts_relaxed_by_dft_lie_higher_by_eV": [0.42, 0.48, 0.52, 0.61, 0.72, 0.82, 0.92], "bonded_neighbours_Å": {"Al139": "O123 1.80, N147 1.97, Cl146 2.16, Cl144 2.44, Cl145 2.45", "H141": "O130 0.96", "H142": "O118 0.97", "H143": "O126 0.96"}, "bonds_that_tie_it_to_the_surface_Å": {"Al139": [1.8]}, "ligands'_bonds_to_metal_atoms_Å": ["Cl: Cl144–Al137 2.25, Cl144–Al139 2.44", "Cl: Cl145–Al136 2.25, Cl145–Al139 2.45", "Cl: Cl146–Al139 2.16", "en: N147–Al139 1.97, N150–Al134 2.00"], "rise_from_its_starting_place_Å": 1.96, "bader_charges_e": {"Al139": 2.51, "Cl144": -0.85, "Cl145": -0.85, "Cl146": -0.82, "N147": -1.33, "N150": -1.23, "sum over the ligands": -2.5}, "gap_eV": {"r²SCAN+rVV10": 5.18, "HSE06-D3(BJ)": 5.87}, "band_edges_from_the_vacuum_eV": {"r²SCAN+rVV10": {"highest_filled": -5.98, "lowest_empty": -0.8}, "HSE06-D3(BJ)": {"highest_filled": -6.74, "lowest_empty": -0.87}}, "dipole_e_Å": 0.48}, {"state": "en", "formula": "C₂H₈N₂", "other_starts_relaxed_by_dft_lie_higher_by_eV": [0.15], "bader_charges_e": {"N4": -1.04}}, {"state": "the surface without its Al atom and with 3 H in its place", "formula": "Al₅₅H₃O₈₄", "bonded_neighbours_Å": {"H140": "O130 0.96", "H141": "O126 0.97", "H142": "O118 0.96", "O130": "H140 0.96, Al111 1.80, Al102 1.89", "O118": "H142 0.96, Al107 1.80, Al104 1.89", "O126": "H141 0.97, Al112 1.79, Al105 1.86"}, "gap_eV": {"r²SCAN+rVV10": 5.38, "HSE06-D3(BJ)": 6.21}, "dipole_e_Å": 0.02}, {"state": "AlCl₃(en)", "formula": "AlC₂H₈N₂Cl₃", "bonded_neighbours_Å": {"Al1": "N5 2.05, N8 2.17, Cl4 2.16, Cl2 2.17, Cl3 2.20"}, "bader_charges_e": {"Al1": 2.49, "Cl2": -0.85, "Cl3": -0.85, "Cl4": -0.85, "N5": -1.22, "N8": -1.19}, "homo_lumo_gap_eV": {"r²SCAN+rVV10": 5.6, "HSE06-D3(BJ)": 5.95}}, {"state": "HCl", "formula": "HCl", "bonded_neighbours_Å": {"H1": "Cl2 1.28"}, "bader_charges_e": {"H1": 0.29, "Cl2": -0.29}}, {"state": "H₂O", "formula": "H₂O", "bonded_neighbours_Å": {"H1": "O2 0.96"}, "bader_charges_e": {"H1": 0.57, "O2": -1.14}}]}, "run_times": ["r²SCAN+rVV10 relaxation in our DFT code, with the learned potential PET-MAD choosing the steps, 14 runs (140 to 158 atoms): 36 to 203 s each on 16 vCPUs (AMD EPYC, AMD EPYC 9755, Intel Xeon).", "r²SCAN+rVV10 single point in our DFT code, with a search for lower electronic states, 14 runs (140 to 158 atoms): 47 to 131 s each on 16 vCPUs (AMD EPYC, AMD EPYC 9755, Intel Xeon, Intel Xeon 6975P-C).", "search for low forms with the learned potential PET-MAD and D3(BJ), 23 runs (142 to 170 atoms): 1,371 to 8,160 s each on 16 vCPUs (AMD EPYC, Intel Xeon).", "search for low forms with the learned potential PET-MAD and D3(BJ) (140 atoms): 2,277 s on 32 vCPUs (Intel Xeon).", "rev-vdW-DF2 single point in our DFT code, with a search for lower electronic states, 5 runs (140 to 158 atoms): 32 to 103 s each on 16 vCPUs (AMD EPYC, AMD EPYC 9755, Intel Xeon).", "RPBE single point in our DFT code, with a search for lower electronic states, 5 runs (140 to 158 atoms): 20 to 78 s each on 16 vCPUs (AMD EPYC, AMD EPYC 9755, Intel Xeon).", "HSE06-D3(BJ) single point in our DFT code, with a search for lower electronic states, 3 runs (140 to 142 atoms): 14 to 16 s each on one H200.", "ωB97M-V single point in our DFT code, with a search for lower electronic states, 2 runs (140 to 142 atoms): 20 to 26 s each on one H200.", "HSE06-D3(BJ) single point in our DFT code, with a search for lower electronic states (146 atoms): 258 s on 16 vCPUs (AMD EPYC).", "ωB97M-V single point in our DFT code, with a search for lower electronic states (146 atoms): 1,210 s on 16 vCPUs (Intel Xeon).", "HSE06-D3(BJ) single point in our DFT code, with a search for lower electronic states (158 atoms): 17 s on one H100.", "ωB97M-V single point in our DFT code, with a search for lower electronic states, 2 runs (142 to 158 atoms): 29 to 30 s each on one H100.", "search for a molecule's low forms with the learned potential OrbMol-v2, 4 runs (2 to 16 atoms): 8 to 44 s each on 8 vCPUs (AMD EPYC).", "r²SCAN+rVV10 relaxation of a molecule in our DFT code, with the learned potential OrbMol-v2 choosing the steps, 5 runs (2 to 16 atoms): 13 to 58 s each on 16 vCPUs (AMD EPYC, Intel Xeon).", "r²SCAN+rVV10 single point of a molecule in our DFT code, with a search for lower electronic states, 5 runs (2 to 16 atoms): 32 to 71 s each on 8 vCPUs (AMD EPYC, AMD EPYC 9755).", "rev-vdW-DF2 single point of a molecule in our DFT code, with a search for lower electronic states, 4 runs (2 to 16 atoms): 18 to 45 s each on 8 vCPUs (AMD EPYC).", "RPBE single point of a molecule in our DFT code, with a search for lower electronic states, 4 runs (2 to 16 atoms): 9 to 26 s each on 8 vCPUs (AMD EPYC).", "HSE06-D3(BJ) single point of a molecule in our DFT code, with a search for lower electronic states, 3 runs (2 to 12 atoms): 17 to 32 s each on 8 vCPUs (AMD EPYC).", "ωB97M-V single point of a molecule in our DFT code, with a search for lower electronic states, 3 runs (2 to 12 atoms): 60 to 86 s each on 8 vCPUs (AMD EPYC).", "HSE06-D3(BJ) single point of a molecule in our DFT code, with a search for lower electronic states (16 atoms): 17 s on one H100.", "ωB97M-V single point of a molecule in our DFT code, with a search for lower electronic states (16 atoms): 16 s on one H100.", "r²SCAN+rVV10 single point of the bulk crystal in our DFT code, with a search for lower electronic states (10 atoms): 4 s on 16 vCPUs (AMD EPYC).", "rev-vdW-DF2 single point of the bulk crystal in our DFT code, with a search for lower electronic states (10 atoms): 5 s on 16 vCPUs (AMD EPYC).", "RPBE single point of the bulk crystal in our DFT code, with a search for lower electronic states (10 atoms): 4 s on 16 vCPUs (AMD EPYC).", "HSE06-D3(BJ) single point of the bulk crystal in our DFT code, with a search for lower electronic states (10 atoms): 13 s on one H200.", "ωB97M-V single point of the bulk crystal in our DFT code, with a search for lower electronic states (10 atoms): 15 s on one H200."]}